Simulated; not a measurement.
{"formula": "Ba(O2)5", "space_group": "P4/mcc", "property": "magnetic ordering temperature, exchange couplings and magnons", "method": {"name": "r²SCAN linear response, with a classical Monte Carlo", "program": "The DFT code and UppASD 6.0.2", "known_error": "Our tests had too few crystals with such spins to give its error."}, "notes": ["These values belong to the calculated collinear order, which may well not be the real one, and another order would have others.", "The spins are turned slightly, with all the electrons free to relax, and the energy is mapped on E = −Σ J e·e over pairs of unit vectors, so a positive J favours parallel spins.", "The response is on a k-mesh of 108 points, with 232 empty bands and a smearing of 0.05 eV.", "The Curie–Weiss temperature is much rougher than an ordering temperature, and can have the wrong sign where couplings compete.", "With the same couplings, quantum spins S would have mean-field and Curie–Weiss temperatures (S + 1)/S times as large as these classical ones.", "An element's sites are numbered as they come in the structure.", "The remaining notes are on the crystal's structure and ground state.", "Where the moments lie on non-metals, the gap in r²SCAN+rVV10 can be far narrower than a hybrid functional's.", "r²SCAN+rVV10 can choose the wrong magnetic order, or give one to a crystal that really has none."], "caution": "Some of these results are doubtful; see the notes after them.", "values": {"curie_temperature_K": null}, "structure": {"cell": {"a": 5.759, "c": 10.014}, "sites": [["Ba", "2a", 0, 0, 0.25], ["O", "4h", 0.5, 0.5, 0.0601], ["O", "16n", 0.0413, 0.3994, 0.1014]], "relaxed_in": "r²SCAN+rVV10", "starting_structure": "a calculated one from the Materials Project"}, "ground_state": {"method": "r²SCAN+rVV10", "program": "dft", "energy_above_hull_meV_per_atom": 168, "magnetic_order": "ferrimagnetic", "kind_of_order_is_decided_in_this_method": false}, "notes_on_the_results": {"notes": ["None of the figures below is given as a value, since its spins lie on molecules or small clusters, whose atoms turn together, and the model takes each atom for a spin of its own.", "In this calculation it is an insulator. That is judged on a k-mesh, between whose points so narrow a gap may close. Its spins are O1 0.54 μB, within atomic spheres. The moment on O2 (0.15 μB) counts as induced, and not as a spin.", "The chief couplings in meV, each with the first atom's number of such neighbours: O1–O1 +873.5 (1 at 1.20 Å), −0.13 (1 at 3.80 Å), +4.0 (4 at 5.76 Å), +2.6 (4 at 5.88 Å).", "All of one atom's couplings add up to: O1 +897 meV. The model fades them out between 7 and 14 Å, and each sum is of the faded ones, though the chief couplings are given whole.", "In the model this order is stable against every small turn, so no spiral, canting or other order lies lower.", "In a classical Monte Carlo (UppASD) it is disordered even at a twenty-fifth of the 3470 K of mean field, so no ordering temperature or magnons are given. Its couplings of over a twentieth of the strongest join the spins only into small groups. The Curie–Weiss temperature is +3470 K.", "The remaining notes are on the crystal's structure and ground state.", "The magnetic order is undecided, since the lowest states are too close to rank with confidence.", "The gap depends on the order: in r²SCAN+rVV10 and on the same k-points, another state, with opposed spins and no net moment, has a gap that is 0.15 eV wider."]}, "run_times": {"this_property": ["r²SCAN single point (22 atoms, 75 k-points, spin-polarised, light settings): 15 s on 4 vCPUs (AMD EPYC).", "r²SCAN single point with exchange couplings (22 atoms, 108 k-points, spin-polarised): 5.8 min on 16 vCPUs (AMD EPYC).", "UppASD, classical Heisenberg Monte Carlo temperature scan with the model's ground state and spin waves (4 spins and 308 couplings per cell, supercells of some thousands of spins): 11 s on 16 vCPUs (AMD EPYC).", "Together these used 96 vCPU-minutes."]}}